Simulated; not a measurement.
{"material": "Sn(100) on YF₃(010) (β-YF₃ structure)", "family": "metal films on oxides and halides", "design": {"metal": "Sn(100)", "substrate": "YF3(010)"}, "interface": "Sn(100) on YF₃(010) (β-YF₃ structure)", "metal_structure": "β-tin", "model": "A clean film on a clean face, at 0 K. It is strained to a common cell with at least six of its atoms to a layer, and never to a smaller one or a multiple of that, even where the two lattices match, so it usually meets the face at many different sites. The work of adhesion is the work to part them, or twice the metal's surface energy if that is less. The contact angle follows from it by the Young–Dupré equation.", "method": "r²SCAN+rVV10 with PAW, in the DFT code. The learned potential PET-MAD searched for the face's reconstruction and the film's placing, and DFT relaxed the lowest that it found, with the ceramic's lower half held and the film's outer layers rigid. There is no dipole correction. Each material's crystal, the ceramic's surface energy and the metal's were calculated once beforehand, and aren't among this design's timed runs. The crystals are from the DFT code, and a surface energy whose method isn't given above is from the DFT code.", "check_against_measurements": {"summary": "The work of adhesion was compared with published wetting, mostly read at second hand (Harding 1970, Ogino 1973, Li 1992, Gladkikh 2015, and others). Nearly all is of liquid drops, whose works were divided by 0.78, the median ratio of the liquids' measured tensions to the calculated surface energies. On 46 pairs, changes were 0.73 J/m² off, against 0.84 for predicting none, but changes of substrate alone were no better than predicting none, and Fe, Co and Ni on silica came out about 1 J/m² too low. So the least change is supported only for a change of metal. A single contact angle, fitted to all pairs, does better, at 0.60. Pairs that reacted in the laboratory were left out, though some are allowed here, such as Ti on MgO. The angle was not scored, and the height and the barrier are unchecked. Three pairs that were found later, on Y₂O₃ and BaTiO₃, were missed by 0.4 to 0.6 J/m², and leave those figures nearly as they are. Only 16 of the listed crystals were compared, so the rest are unchecked, as are films of Sb, Bi and compounds.", "properties": {"work of adhesion": {"bar": "missed, with an error in a change of 0.73 J/m² where at most 0.45 was allowed, and 73% of signs right where 80% were needed", "least_change_taken_as_resolved": "0.8 J/m²"}}, "failed": {"a work of adhesion's change between two substrates": "an error in a change of 0.68 J/m², against a bar of 0.45 and 0.60 for predicting no change"}}, "work_of_adhesion_J_per_m2": 0.29, "work_to_part_J_per_m2": 0.29, "work_to_part_before_sides_relax_J_per_m2": 0.31, "work_to_part_by_PET_MAD_J_per_m2": 0.08, "given_back_as_sides_relax_J_per_m2": {"film": 0.0, "ceramic": 0.01}, "contact_angle_degrees": 120, "metal_surface_energy_J_per_m2": 0.59, "ceramic_surface_energy_mean_of_both_faces_J_per_m2": 0.81, "first_layer_above_highest_ceramic_atom_angstrom": 2.86, "first_layer_to_nearest_ceramic_atom": {"Sn–F": {"least_angstrom": 3.13, "mean_angstrom": 3.3, "film_atoms": 12, "film_atoms_near_the_least": 10, "near_means_within_angstrom": 0.35}, "Sn–Y": {"least_angstrom": 3.84, "mean_angstrom": 4.4, "film_atoms": 12, "film_atoms_near_the_least": 2, "near_means_within_angstrom": 0.35}}, "in_the_top_angstrom_of_a_cell_of_the_bare_face": "2 F", "area_angstrom2": 110.7, "film_principal_strains": [0.0086, -0.0122], "angle_as_laid_between_film_shortest_in_plane_bond_and_face_shortest_repeat_degrees": 15.4, "k_mesh": [4, 2, 1], "electron_barrier_with_HSE06_edges_eV": 3.76, "ceramic_HSE06_gap_on_its_mesh_eV": 10.32, "barrier_range_over_the_middle_atoms_eV": 0.08, "barrier_definition": "The bulk's HSE06 conduction edge, lined up on the electrostatic potential at the slab's middle atoms, less the slab's r²SCAN+rVV10 Fermi level. The range is the span of those atoms' line-ups. That span is between single sites of a thin, relaxed slab, and isn't the mean's error. In 173 test designs the innermost atoms alone moved the mean by at most about 0.25 eV.", "crystals": ["YF₃ is indexed in Pnma, with a = 6.364 Å, b = 6.838 Å, c = 4.347 Å, as DFT relaxed it. It started from the Crystallography Open Database's entry 4124705, which PET-MAD relaxed first."], "structure_relaxed_by_PET_MAD": {"cell_angstrom": [[0.0, 6.364, 0.0], [-17.387, 0.0, 0.0], [0.0, 0.0, 35.647]], "elements": ["F", "F", "F", "F", "F", "F", "F", "F", "Y", "Y", "Y", "Y", "Y", "Y", "Y", "Y", "F", "F", "F", "F", "F", "F", "F", "F", "F", "F", "F", "F", "F", "F", "F", "F", "F", "F", "F", "F", "F", "F", "F", "F", "Y", "Y", "Y", "Y", "Y", "Y", "Y", "Y", "F", "F", "F", "F", "F", "F", "F", "F", "F", "F", "F", "F", "F", "F", "F", "F", "F", "F", "F", "F", "F", "F", "F", "F", "Y", "Y", "Y", "Y", "Y", "Y", "Y", "Y", "F", "F", "F", "F", "F", "F", "F", "F", "F", "F", "F", "F", "F", "F", "F", "F", "F", "F", "F", "F", "F", "F", "F", "F", "Y", "Y", "Y", "Y", "Y", "Y", "Y", "Y", "F", "F", "F", "F", "F", "F", "F", "F", "F", "F", "F", "F", "F", "F", "F", "F", "Sn", "Sn", "Sn", "Sn", "Sn", "Sn", "Sn", "Sn", "Sn", "Sn", "Sn", "Sn", "Sn", "Sn", "Sn", "Sn", "Sn", "Sn", "Sn", "Sn", "Sn", "Sn", "Sn", "Sn", "Sn", "Sn", "Sn", "Sn", "Sn", "Sn", "Sn", "Sn", "Sn", "Sn", "Sn", "Sn", "Sn", "Sn", "Sn", "Sn", "Sn", "Sn", "Sn", "Sn", "Sn", "Sn", "Sn", "Sn"], "positions_angstrom": [[-9.301, 1.011, 5.5], [-4.954, 1.011, 5.5], [-0.607, 1.011, 5.5], [-13.648, 1.011, 5.5], [-10.264, 4.194, 5.5], [-5.917, 4.194, 5.5], [-1.57, 4.194, 5.5], [-14.611, 4.194, 5.5], [-9.044, 5.563, 6.757], [-4.697, 5.563, 6.757], [-0.35, 5.563, 6.757], [-13.39, 5.563, 6.757], [-10.521, 2.38, 6.757], [-6.174, 2.38, 6.757], [-1.827, 2.38, 6.757], [-14.868, 2.38, 6.757], [-12.589, 3.318, 6.714], [-8.242, 3.318, 6.714], [-3.895, 3.318, 6.714], [-16.935, 3.318, 6.714], [-11.323, 0.136, 6.714], [-6.976, 0.136, 6.714], [-2.629, 0.136, 6.714], [-15.67, 0.136, 6.714], [-10.311, 4.236, 8.074], [-5.964, 4.236, 8.074], [-1.617, 4.236, 8.074], [-14.658, 4.236, 8.074], [-9.253, 1.054, 8.074], [-4.906, 1.054, 8.074], [-0.559, 1.054, 8.074], [-13.6, 1.054, 8.074], [-11.397, 2.139, 8.891], [-7.05, 2.139, 8.891], [-2.703, 2.139, 8.891], [-15.744, 2.139, 8.891], [-12.514, 5.321, 8.892], [-8.167, 5.321, 8.892], [-3.82, 5.321, 8.892], [-16.86, 5.321, 8.892], [-12.759, 0.831, 10.19], [-8.412, 0.831, 10.19], [-4.065, 0.831, 10.19], [-17.106, 0.831, 10.19], [-11.15, 4.013, 10.19], [-6.803, 4.013, 10.19], [-2.457, 4.013, 10.19], [-15.497, 4.013, 10.19], [-9.072, 3.042, 10.198], [-4.725, 3.042, 10.198], [-0.378, 3.042, 10.198], [-13.418, 3.042, 10.198], [-10.491, 6.225, 10.198], [-6.144, 6.225, 10.198], [-1.797, 6.225, 10.198], [-14.838, 6.225, 10.198], [-12.527, 5.308, 11.468], [-8.18, 5.308, 11.468], [-3.833, 5.308, 11.468], [-16.874, 5.308, 11.468], [-11.381, 2.126, 11.468], [-7.034, 2.126, 11.468], [-2.687, 2.126, 11.468], [-15.728, 2.126, 11.468], [-9.198, 1.046, 12.379], [-4.852, 1.045, 12.377], [-0.505, 1.046, 12.376], [-13.545, 1.045, 12.376], [-10.359, 4.226, 12.378], [-6.014, 4.226, 12.379], [-1.666, 4.226, 12.376], [-14.707, 4.226, 12.377], [-8.962, 5.51, 13.624], [-4.612, 5.509, 13.624], [-0.268, 5.509, 13.62], [-13.307, 5.508, 13.622], [-10.6, 2.328, 13.625], [-6.252, 2.326, 13.623], [-1.907, 2.328, 13.624], [-14.947, 2.327, 13.621], [-12.666, 3.301, 13.651], [-8.318, 3.301, 13.656], [-3.974, 3.301, 13.651], [-17.012, 3.301, 13.652], [-11.237, 0.117, 13.653], [-6.892, 0.117, 13.654], [-2.544, 0.118, 13.651], [-15.585, 0.117, 13.651], [-10.336, 4.205, 14.961], [-5.991, 4.202, 14.96], [-1.645, 4.206, 14.956], [-14.683, 4.203, 14.957], [-9.222, 1.023, 14.964], [-4.875, 1.023, 14.958], [-0.525, 1.024, 14.956], [-13.566, 1.023, 14.954], [-11.416, 2.117, 15.796], [-7.069, 2.113, 15.805], [-2.724, 2.116, 15.795], [-15.757, 2.111, 15.795], [-12.489, 5.296, 15.8], [-8.142, 5.302, 15.801], [-3.797, 5.297, 15.797], [-16.838, 5.295, 15.792], [-12.712, 0.8, 17.074], [-8.362, 0.8, 17.084], [-4.008, 0.799, 17.08], [-17.048, 0.795, 17.074], [-11.203, 3.981, 17.088], [-6.852, 3.984, 17.078], [-2.506, 3.982, 17.079], [-15.554, 3.977, 17.076], [-9.139, 3.04, 17.173], [-4.794, 3.041, 17.178], [-0.443, 3.043, 17.159], [-13.492, 3.041, 17.174], [-10.415, 6.215, 17.177], [-6.07, 6.224, 17.172], [-1.718, 6.218, 17.167], [-14.769, 6.223, 17.162], [-12.445, 5.351, 18.397], [-8.076, 5.346, 18.395], [-3.732, 5.345, 18.386], [-16.771, 5.346, 18.389], [-11.48, 2.152, 18.381], [-7.133, 2.169, 18.409], [-2.767, 2.163, 18.386], [-15.832, 2.164, 18.395], [-16.025, 3.162, 21.471], [-10.205, 3.636, 21.176], [-21.871, 3.498, 21.387], [-16.041, 6.345, 21.484], [-10.206, 6.826, 21.352], [-21.878, 6.679, 21.322], [-18.972, 2.64, 21.389], [-13.083, 2.685, 21.405], [-7.355, 2.542, 21.358], [-18.982, 5.822, 21.348], [-13.081, 5.861, 21.39], [-7.369, 5.724, 21.365], [-18.962, 5.019, 24.236], [-13.103, 5.031, 24.284], [-7.354, 5.095, 24.301], [-18.96, 1.833, 24.278], [-13.104, 1.843, 24.269], [-7.353, 1.914, 24.305], [-16.032, 4.35, 24.259], [-10.218, 4.174, 24.164], [-21.863, 4.235, 24.285], [-16.031, 7.534, 24.267], [-10.217, 7.371, 24.283], [-21.862, 7.416, 24.237], [-16.038, 3.47, 27.213], [-10.242, 3.47, 27.213], [-21.834, 3.47, 27.213], [-16.038, 6.652, 27.213], [-10.242, 6.652, 27.213], [-21.834, 6.652, 27.213], [-18.936, 2.675, 27.213], [-13.14, 2.675, 27.213], [-7.344, 2.675, 27.213], [-18.936, 5.857, 27.213], [-13.14, 5.857, 27.213], [-7.344, 5.857, 27.213], [-18.936, 5.061, 30.147], [-13.14, 5.061, 30.147], [-7.344, 5.061, 30.147], [-18.936, 1.879, 30.147], [-13.14, 1.879, 30.147], [-7.344, 1.879, 30.147], [-16.038, 4.266, 30.147], [-10.242, 4.266, 30.147], [-21.834, 4.266, 30.147], [-16.038, 7.448, 30.147], [-10.242, 7.448, 30.147], [-21.834, 7.448, 30.147]]}, "structure_relaxed_by_DFT": {"cell_angstrom": [[0.0, 6.364, 0.0], [-17.387, 0.0, 0.0], [0.0, 0.0, 35.647]], "elements": ["F", "F", "F", "F", "F", "F", "F", "F", "Y", "Y", "Y", "Y", "Y", "Y", "Y", "Y", "F", "F", "F", "F", "F", "F", "F", "F", "F", "F", "F", "F", "F", "F", "F", "F", "F", "F", "F", "F", "F", "F", "F", "F", "Y", "Y", "Y", "Y", "Y", "Y", "Y", "Y", "F", "F", "F", "F", "F", "F", "F", "F", "F", "F", "F", "F", "F", "F", "F", "F", "F", "F", "F", "F", "F", "F", "F", "F", "Y", "Y", "Y", "Y", "Y", "Y", "Y", "Y", "F", "F", "F", "F", "F", "F", "F", "F", "F", "F", "F", "F", "F", "F", "F", "F", "F", "F", "F", "F", "F", "F", "F", "F", "Y", "Y", "Y", "Y", "Y", "Y", "Y", "Y", "F", "F", "F", "F", "F", "F", "F", "F", "F", "F", "F", "F", "F", "F", "F", "F", "Sn", "Sn", "Sn", "Sn", "Sn", "Sn", "Sn", "Sn", "Sn", "Sn", "Sn", "Sn", "Sn", "Sn", "Sn", "Sn", "Sn", "Sn", "Sn", "Sn", "Sn", "Sn", "Sn", "Sn", "Sn", "Sn", "Sn", "Sn", "Sn", "Sn", "Sn", "Sn", "Sn", "Sn", "Sn", "Sn", "Sn", "Sn", "Sn", "Sn", "Sn", "Sn", "Sn", "Sn", "Sn", "Sn", "Sn", "Sn"], "positions_angstrom": [[-9.301, 1.011, 5.5], [-4.954, 1.011, 5.5], [-0.607, 1.011, 5.5], [-13.648, 1.011, 5.5], [-10.264, 4.194, 5.5], [-5.917, 4.194, 5.5], [-1.57, 4.194, 5.5], [-14.611, 4.194, 5.5], [-9.044, 5.563, 6.757], [-4.697, 5.563, 6.757], [-0.35, 5.563, 6.757], [-13.39, 5.563, 6.757], [-10.521, 2.38, 6.757], [-6.174, 2.38, 6.757], [-1.827, 2.38, 6.757], [-14.868, 2.38, 6.757], [-12.589, 3.318, 6.714], [-8.242, 3.318, 6.714], [-3.895, 3.318, 6.714], [-16.935, 3.318, 6.714], [-11.323, 0.136, 6.714], [-6.976, 0.136, 6.714], [-2.629, 0.136, 6.714], [-15.67, 0.136, 6.714], [-10.311, 4.236, 8.074], [-5.964, 4.236, 8.074], [-1.617, 4.236, 8.074], [-14.658, 4.236, 8.074], [-9.253, 1.054, 8.074], [-4.906, 1.054, 8.074], [-0.559, 1.054, 8.074], [-13.6, 1.054, 8.074], [-11.397, 2.139, 8.891], [-7.05, 2.139, 8.891], [-2.703, 2.139, 8.891], [-15.744, 2.139, 8.891], [-12.514, 5.321, 8.892], [-8.167, 5.321, 8.892], [-3.82, 5.321, 8.892], [-16.86, 5.321, 8.892], [-12.759, 0.831, 10.19], [-8.412, 0.831, 10.19], [-4.065, 0.831, 10.19], [-17.106, 0.831, 10.19], [-11.15, 4.013, 10.19], [-6.803, 4.013, 10.19], [-2.457, 4.013, 10.19], [-15.497, 4.013, 10.19], [-9.072, 3.042, 10.198], [-4.725, 3.042, 10.198], [-0.378, 3.042, 10.198], [-13.418, 3.042, 10.198], [-10.491, 6.225, 10.198], [-6.144, 6.225, 10.198], [-1.797, 6.225, 10.198], [-14.838, 6.225, 10.198], [-12.527, 5.308, 11.468], [-8.18, 5.308, 11.468], [-3.833, 5.308, 11.468], [-16.874, 5.308, 11.468], [-11.381, 2.126, 11.468], [-7.034, 2.126, 11.468], [-2.687, 2.126, 11.468], [-15.728, 2.126, 11.468], [-9.201, 1.052, 12.341], [-4.856, 1.054, 12.336], [-0.506, 1.054, 12.33], [-13.55, 1.05, 12.331], [-10.358, 4.236, 12.34], [-6.013, 4.235, 12.339], [-1.66, 4.233, 12.328], [-14.703, 4.236, 12.332], [-8.973, 5.524, 13.618], [-4.628, 5.529, 13.611], [-0.277, 5.526, 13.601], [-13.315, 5.521, 13.606], [-10.582, 2.346, 13.616], [-6.238, 2.343, 13.615], [-1.893, 2.34, 13.6], [-14.93, 2.342, 13.602], [-12.663, 3.312, 13.598], [-8.314, 3.314, 13.608], [-3.968, 3.317, 13.599], [-17.005, 3.315, 13.598], [-11.241, 0.133, 13.605], [-6.898, 0.132, 13.607], [-2.545, 0.131, 13.591], [-15.588, 0.132, 13.599], [-10.329, 4.214, 14.92], [-5.984, 4.211, 14.916], [-1.638, 4.213, 14.891], [-14.682, 4.215, 14.904], [-9.224, 1.028, 14.921], [-4.879, 1.034, 14.913], [-0.524, 1.033, 14.903], [-13.565, 1.029, 14.896], [-11.424, 2.122, 15.724], [-7.078, 2.115, 15.737], [-2.729, 2.106, 15.706], [-15.758, 2.108, 15.718], [-12.476, 5.288, 15.722], [-8.131, 5.295, 15.74], [-3.778, 5.305, 15.708], [-16.832, 5.297, 15.717], [-12.713, 0.782, 17.016], [-8.354, 0.786, 17.054], [-4.003, 0.784, 17.058], [-17.045, 0.787, 17.029], [-11.199, 3.968, 17.072], [-6.842, 3.968, 17.046], [-2.487, 3.965, 17.002], [-15.55, 3.968, 17.027], [-9.138, 3.021, 17.094], [-4.786, 3.006, 17.089], [-0.415, 3.039, 17.055], [-13.496, 3.026, 17.088], [-10.414, 6.193, 17.103], [-6.065, 6.211, 17.079], [-1.714, 6.204, 17.084], [-14.781, 6.218, 17.065], [-12.496, 5.332, 18.279], [-8.056, 5.332, 18.314], [-3.75, 5.272, 18.242], [-16.781, 5.327, 18.288], [-11.486, 2.107, 18.271], [-7.119, 2.152, 18.315], [-2.69, 2.146, 18.246], [-15.809, 2.143, 18.294], [-16.076, 3.11, 21.356], [-10.202, 3.762, 20.81], [-21.896, 3.781, 21.097], [-16.103, 6.278, 21.361], [-10.203, 6.95, 21.037], [-21.918, 6.956, 20.859], [-19.036, 2.734, 21.144], [-13.108, 3.017, 21.281], [-7.372, 3.01, 21.374], [-19.059, 5.907, 21.08], [-13.123, 6.223, 21.303], [-7.347, 6.185, 21.361], [-19.024, 5.227, 23.991], [-13.116, 5.003, 24.072], [-7.357, 4.997, 24.122], [-19.027, 2.054, 24.051], [-13.122, 1.813, 24.045], [-7.339, 1.814, 24.133], [-16.085, 4.568, 24.064], [-10.231, 4.158, 23.815], [-21.863, 4.19, 24.03], [-16.096, 7.752, 24.06], [-10.223, 7.358, 23.991], [-21.848, 7.36, 23.843], [-16.059, 3.492, 26.982], [-10.263, 3.492, 26.982], [-21.854, 3.492, 26.982], [-16.059, 6.674, 26.982], [-10.263, 6.674, 26.982], [-21.854, 6.674, 26.982], [-18.957, 2.697, 26.982], [-13.161, 2.697, 26.982], [-7.365, 2.697, 26.982], [-18.957, 5.879, 26.982], [-13.161, 5.879, 26.982], [-7.365, 5.879, 26.982], [-18.957, 5.083, 29.916], [-13.161, 5.083, 29.916], [-7.365, 5.083, 29.916], [-18.957, 1.901, 29.916], [-13.161, 1.901, 29.916], [-7.365, 1.901, 29.916], [-16.059, 4.288, 29.916], [-10.263, 4.288, 29.916], [-21.855, 4.288, 29.916], [-16.059, 7.47, 29.916], [-10.263, 7.47, 29.916], [-21.855, 7.47, 29.916]]}, "run_times": ["search of a film's placings with PET-MAD (176 atoms): 92 s on 16 vCPUs (AMD EPYC).", "r²SCAN+rVV10 relaxation of a slab, 5 runs (48 to 176 atoms): 67 to 651 s each on 16 vCPUs (AMD EPYC, Intel Xeon).", "r²SCAN+rVV10 relaxation of a joined cell (176 atoms): 382 s on 32 vCPUs (AMD EPYC).", "r²SCAN+rVV10 relaxation of a bare slab, 2 runs (128 atoms): 298 to 332 s each on 16 vCPUs (AMD EPYC, Intel Xeon).", "r²SCAN+rVV10 relaxation of a bare film in the DFT code, 2 runs (48 atoms): 273 to 305 s each on 16 vCPUs (AMD EPYC).", "r²SCAN+rVV10 single point of a crystal (16 atoms): 6 s on 16 vCPUs (AMD EPYC).", "HSE06 single point of a crystal (16 atoms): 25 s on 16 vCPUs (Intel Xeon).", "r²SCAN+rVV10 single point of a joined cell (176 atoms): 126 s on 32 vCPUs (Intel Xeon)."]}